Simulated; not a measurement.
{"formula": "ZrMn6GaSn5", "space_group": "P-6m2", "property": "magnetic moments under pressure", "method": {"name": "r²SCAN, from cells of slightly less and more volume with the shape and atoms relaxed, at 0 K", "program": "dft", "known_error": "In our tests of r²SCAN on three strongly magnetic metals, the net moment's fall with pressure was within 12% of the measured one in two of them, but three times too small in YFe₂, and in 29 crystals whose d ln m/d ln V was 1 or more, another meta-GGA found no magnetic order in half, and typically differed by a factor of two in the rest."}, "notes": ["r²SCAN can give V, Cr or Mn moments that are too large, or that the real metal lacks, and may then make it far too soft. In one test, on ten metals in which a third or more of the atoms were of those elements and had at least 1 μB, three bulk moduli were 24 to 43% below the measured ones, and the rest within 18%.", "The values leave out spin–orbit coupling.", "The remaining notes are on the crystal's structure and ground state.", "r²SCAN puts grey tin, the reference for Sn, about 0.1 eV per atom too far below white tin, the metal (against the real difference in Mehl et al., arXiv:2010.07168). So a metal's formation energy can be about 0.1 eV too high for each Sn atom, as our fit to measured intermetallics also finds, with a wide scatter. That changes its energy above the hull only where elemental Sn is a competing phase.", "r²SCAN can give a metal moments that are too large, or that the real one lacks, and can choose the wrong order.", "r²SCAN's large moments on Mn made several metals' volumes over 5% too large in our tests."], "caution": "The crystal's structure or ground state is in some doubt; see the notes after the results.", "structure": {"cell": {"a": 5.506, "c": 8.987}, "sites": [["Zr", "1a", 0, 0, 0], ["Mn", "6n", 0.4966, 0.5034, 0.2395], ["Ga", "1c", "1/3", "2/3", 0], ["Sn", "1d", "1/3", "2/3", 0.5], ["Sn", "1e", "2/3", "1/3", 0], ["Sn", "1f", "2/3", "1/3", 0.5], ["Sn", "2g", 0, 0, 0.3302]], "relaxed_in": "r²SCAN", "starting_structure": "a calculated one from the Materials Project"}, "values": {"log_moment_slope_with_log_volume": 1.01, "hydrostatic_bulk_modulus_GPa": 69.1}, "ground_state": {"method": "r²SCAN", "program": "dft", "energy_above_hull_meV_per_atom": 18, "magnetic_order": "antiferromagnetic"}, "notes_on_the_results": {"notes": ["With 2% less and more volume (steps of 0.02 in ln V), and the shape and atoms relaxed, in the same magnetic order, the pressure changes by +1.41 and −1.36 GPa, which is a bulk modulus of 69.1 GPa. Each 1% of volume changes a by 0.38% and c by 0.25%.", "The integral of the spin density's size, which is 1.82 μB per atom, changes by −2.15% when squeezed and by +1.87% when stretched, so d ln m/d ln V is 1.01.", "The remaining notes are on the crystal's structure and ground state.", "In its magnetic order, a distortion strains the crystal by up to 0.4% and shifts atoms by up to 0.08 Å, which is averaged out in the structure that is given."]}, "run_times": {"this_property": ["r²SCAN relaxation in a fixed cell, 6 runs (26 atoms, 192 k-points, spin-polarised): from 1.9 min (1 step) to 6.4 min (5 steps) on 16 vCPUs (AMD EPYC), summing to 25 min."]}}